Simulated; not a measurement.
{"formula": "CsH2PO4", "space_group": "P2_1/m", "property": "the bulk modulus, at the volume where the RPA's energy is least", "method": {"name": "the RPA on the bulk modulus, starting from the crystal as relaxed in r²SCAN", "program": "VASP 6.6.1; our DFT code", "by_quantity": ["bulk modulus: RPA; Reuss's bound; only a stand-in for this quantity"], "in_general": "Exact exchange plus correlation in the random-phase approximation (RPA), on r²SCAN's orbitals, at five volumes, without vibrations. The ground state's own method gives the curve's shape. Against measurements listed by Goldzak et al. (2022) and Levämäki et al. (2014), it missed on average by 2% for seven simple insulators, 4% for ten nonmagnetic transition metals and 7% for five soft metals. r²SCAN missed by 3, 8 and 6%. VASP gives the exchange and correlation energies, or our DFT code for a soft metal, and in a check the other repeats them. Our own scripts choose the cells, combine and extrapolate the runs, and fit the curve.", "caveats": ["The error is judged from the energies' scatter and their changes with the settings, and from the error of the volume, on which a modulus depends steeply. It leaves out the RPA's own error.", "In the real crystal, the H of each of the shortest hydrogen bonds lies in one of two places at random. Here it lies midway between them."]}, "notes": ["VASP calculated the energy by the RPA, with exact exchange, on r²SCAN's orbitals, at 11.88, 13.13, 14.51, 16.04 and 17.73 Å³ per atom. The cell's shape changes as it does under a slight pressure in r²SCAN. At each volume, r²SCAN relaxed the atoms.", "The error is judged from the energies' scatter and their changes with the settings, and from the error of the volume, on which a modulus depends steeply. It leaves out the RPA's own error. The calculations went as far as 16 k-points."], "structure": {"cell": {"a": 4.916, "b": 6.296, "c": 7.907, "beta": 108.39}, "sites": [["Cs", "2e", 0.4717, 0.25, 0.7341], ["H", "2a", 0, 0, 0], ["H", "2e", 0.676, 0.25, 0.3502], ["P", "2e", 0.028, 0.25, 0.2325], ["O", "2e", 0.3477, 0.25, 0.3191], ["O", "2e", 0.8908, 0.25, 0.3885], ["O", "4f", 0.0851, 0.5486, 0.8792]], "relaxed_in": "r²SCAN", "starting_structure": "a calculated one from the Materials Project"}, "values": {"bulk_modulus_by_the_RPA_in_GPa": "24 (Reuss's bound; only a stand-in for this quantity)"}, "notes_on_the_results": {"notes": ["Bulk modulus by the RPA: 24 ± 3 GPa, at zero pressure and without vibrations. That is at 14.16 Å³ per atom, where its energy is least.", "From the same cells r²SCAN gives 23 GPa, at its own 14.51 Å³ per atom, and 26 at the RPA's volume. The two methods' own moduli differ by no more than the error, so this doesn't settle which is the larger.", "Both methods' values here are for a cell whose shape is free, which is Reuss's bound. This crystal yields unevenly, so in r²SCAN Hill's mean, which a ground state's stiffness gives, is about 8% higher. That difference comes from the definition, and not from the method.", "At those volumes the RPA's energy lies 43, 8, 0, 21 and 38 meV per atom above the lowest of them, and r²SCAN's figures are 51, 11, 0, 9 and 31.", "r²SCAN's curve is scaled and tilted to fit the RPA's energies, which scatter about it by 4.0 meV per atom. The symmetry is kept, so nothing here tests whether the crystal is stable."], "on_the_method": {"uncertainty_of_the_calculation": {"bulk modulus": "3.0 GPa"}}}, "run_times": {"this_calculation": ["Our DFT code, r²SCAN relaxation in a fixed cell, 9 runs (16 atoms, 162 k-points): from 11 s (6 steps) to 76 s (8 steps) on 16 vCPUs, summing to 4.7 min."]}}